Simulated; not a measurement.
{"formula": "Ag3InCl8", "space_group": "C2/m", "property": "magnetic moments under pressure", "method": {"name": "r²SCAN+rVV10, from cells of slightly less and more volume with the shape and atoms relaxed, at 0 K", "program": "dft", "known_error": "In our tests of r²SCAN on three strongly magnetic metals, the net moment's fall with pressure was within 12% of the measured one in two of them, but three times too small in YFe₂, and in 29 crystals whose d ln m/d ln V was 1 or more, another meta-GGA found no magnetic order in half, and typically differed by a factor of two in the rest."}, "notes": ["Its molecules, chains or layers are only weakly bound to one another, so the modulus, and any slope per GPa, is rough.", "The remaining notes are on the crystal's structure and ground state.", "Without a U, r²SCAN+rVV10 can turn an insulating oxide or halide with moments into a metal.", "r²SCAN+rVV10 can give a metal moments that are too large, or that the real one lacks, and can choose the wrong order."], "caution": "The crystal's structure or ground state is in some doubt; see the notes after the results.", "structure": {"cell": {"a": 12.713, "b": 7.337, "c": 6.979, "beta": 117.52}, "sites": [["Ag", "2a", 0, 0, 0], ["Ag", "4f", 0.25, 0.25, 0.5], ["In", "2b", 0, 0.5, 0], ["Cl", "4i", 0.2545, 0, 0.268], ["Cl", "4i", 0.2704, 0, 0.7826], ["Cl", "8j", 0.0096, 0.2534, 0.7593]], "relaxed_in": "r²SCAN+rVV10", "starting_structure": "a calculated one from the Alexandria database"}, "values": {"log_moment_slope_with_log_volume": 0.33, "hydrostatic_bulk_modulus_GPa": 20.8}, "ground_state": {"method": "r²SCAN+rVV10", "program": "dft", "energy_above_hull_meV_per_atom": 27, "magnetic_order": "ferrimagnetic", "kind_of_order_is_decided_in_this_method": false}, "notes_on_the_results": {"notes": ["With 2% less and more volume (steps of 0.02 in ln V), and the shape and atoms relaxed, in the same magnetic order, the pressure changes by +0.46 and −0.37 GPa, which is a bulk modulus of 20.8 GPa. Each 1% of volume changes a by 0.66%, b by 0.09% and c by 0.38%, and the angles too.", "The integral of the spin density's size, which is 0.18 μB per atom, changes by −0.70% when squeezed and by +0.61% when stretched, so d ln m/d ln V is 0.33. The net moment changes by +0.001 and 0.000 μB per formula unit.", "The remaining notes are on the crystal's structure and ground state.", "The magnetic order is undecided, since the lowest states are too close to rank with confidence."]}, "run_times": {"this_property": ["r²SCAN+rVV10 relaxation in a fixed cell, 9 runs (12 atoms, 336 k-points, spin-polarised): from 34 s (4 steps) to 91 s (5 steps) on 16 vCPUs, summing to 9.4 min."]}}